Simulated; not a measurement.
{"formula": "C6H4CdN4S2", "space_group": "P2_1/m", "property": "infrared spectrum", "method": {"name": "r²SCAN+rVV10, from the harmonic vibrations at Γ and the Born charges, with the response to a field in r²SCAN", "program": "dft", "known_error": "In our tests of r²SCAN on 200 measured infrared and Raman lines of 41 crystals, half of the frequencies were within 1.6% and nine in ten within 7%, soft ones worst, but no intensity was compared with a measurement."}, "notes": ["By symmetry, the optical modes are 26Ag + 22Bg, seen in Raman spectra alone; and 24Au + 27Bu, seen in infrared spectra alone.", "Only a few kinds of bond are examined in naming a mode's motion, so it may also stretch others.", "The lines are at their harmonic, transverse frequencies. Stability away from Γ wasn't calculated. Intensities are areas, averaged over directions and for a mole of the formula as it's written. A relative one has the largest as 100, and is null where symmetry forbids the line. Brackets give the direction of the field that is absorbed. Only the main shares of the kinetic energy are given.", "Harmonic stretches of bonds to H lie several per cent above the real ones.", "The remaining notes are on the crystal's structure and ground state.", "The gap in r²SCAN+rVV10 is typically 20 to 30% too narrow, by our tests."], "caution": "Some of these results are doubtful; see the notes after them.", "structure": {"cell": {"a": 5.562, "b": 12.391, "c": 6.89, "beta": 104.61}, "sites": [["Cd", "2a", 0, 0, 0], ["C", "2e", 0.1017, 0.25, 0.1157], ["C", "2e", 0.5405, 0.25, 0.3883], ["C", "4f", 0.4214, 0.1548, 0.315], ["C", "4f", 0.4382, 0.0963, 0.8096], ["N", "4f", 0.2019, 0.1548, 0.1788], ["N", "4f", 0.3515, 0.6007, 0.1022], ["H", "2e", 0.718, 0.25, 0.4985], ["H", "2e", 0.9246, 0.25, 0.0045], ["H", "4f", 0.5026, 0.0769, 0.3641], ["S", "4f", 0.1488, 0.0874, 0.6842]], "relaxed_in": "r²SCAN+rVV10", "starting_structure": "a measured one from the Crystallography Open Database"}, "values": {"infrared_active_lines": 51, "strongest_line_cm-1": 2114, "its_intensity_km_per_mol": 2398, "total_intensity_km_per_mol": 3861, "highest_polar_longitudinal_frequency_cm-1": 3192, "lines": [{"frequency_cm-1": 14, "symmetry": "Au (∥ b)", "relative_intensity": 0, "raman_active": false, "kinetic_energy": "Cd 51%, S 20%"}, {"frequency_cm-1": 41, "symmetry": "Au (∥ b)", "relative_intensity": 0, "raman_active": false, "kinetic_energy": "Cd 47%, S 25%"}, {"frequency_cm-1": 67, "symmetry": "Au (∥ b)", "relative_intensity": 0, "raman_active": false, "kinetic_energy": "S 65%, Cd 18%"}, {"frequency_cm-1": 69, "symmetry": "Bu (⊥ b)", "relative_intensity": 0, "raman_active": false, "kinetic_energy": "S 47%, C 26%, Cd 18%"}, {"frequency_cm-1": 73, "symmetry": "Bg", "relative_intensity": null, "raman_active": true, "kinetic_energy": "S 90%", "motion": "shifts SCN groups"}, {"frequency_cm-1": 78, "symmetry": "Ag", "relative_intensity": null, "raman_active": true, "kinetic_energy": "S 64%, C 18%, N 16%", "motion": "shifts SCN groups"}, {"frequency_cm-1": 79, "symmetry": "Ag", "relative_intensity": null, "raman_active": true, "kinetic_energy": "C 75%", "motion": "shifts C₄H₄N₂ groups"}, {"frequency_cm-1": 86, "symmetry": "Bu (⊥ b)", "relative_intensity": 0, "raman_active": false, "kinetic_energy": "Cd 51%, C 29%"}, {"frequency_cm-1": 98, "symmetry": "Ag", "relative_intensity": null, "raman_active": true, "kinetic_energy": "C 46%, N 32%, S 18%", "motion": "shifts C₄H₄N₂ groups"}, {"frequency_cm-1": 98, "symmetry": "Bu (⊥ b)", "relative_intensity": 1, "raman_active": false, "kinetic_energy": "C 43%, S 33%"}, {"frequency_cm-1": 102, "symmetry": "Au (∥ b)", "relative_intensity": 0, "raman_active": false, "kinetic_energy": "N 47%, Cd 33%, C 16%"}, {"frequency_cm-1": 104, "symmetry": "Bu (⊥ b)", "relative_intensity": 3, "raman_active": false, "kinetic_energy": "N 38%, Cd 38%"}, {"frequency_cm-1": 112, "symmetry": "Bg", "relative_intensity": null, "raman_active": true, "kinetic_energy": "C 49%, N 26%, S 18%"}, {"frequency_cm-1": 118, "symmetry": "Au (∥ b)", "relative_intensity": 1, "raman_active": false, "kinetic_energy": "N 41%, S 23%, C 21%"}, {"frequency_cm-1": 119, "symmetry": "Ag", "relative_intensity": null, "raman_active": true, "kinetic_energy": "C 32%, N 31%, S 30%"}, {"frequency_cm-1": 120, "symmetry": "Bg", "relative_intensity": null, "raman_active": true, "kinetic_energy": "S 44%, N 35%, C 20%", "motion": "shifts SCN groups"}, {"frequency_cm-1": 122, "symmetry": "Bu (⊥ b)", "relative_intensity": 0, "raman_active": false, "kinetic_energy": "N 47%, C 32%"}, {"frequency_cm-1": 124, "symmetry": "Bg", "relative_intensity": null, "raman_active": true, "kinetic_energy": "N 41%, C 38%, S 18%", "motion": "shifts SCN groups"}, {"frequency_cm-1": 132, "symmetry": "Au (∥ b)", "relative_intensity": 0, "raman_active": false, "kinetic_energy": "Cd 37%, C 30%, N 21%"}, {"frequency_cm-1": 132, "symmetry": "Ag", "relative_intensity": null, "raman_active": true, "kinetic_energy": "S 56%, C 24%, N 19%", "motion": "shifts SCN groups"}, {"frequency_cm-1": 134, "symmetry": "Ag", "relative_intensity": null, "raman_active": true, "kinetic_energy": "N 68%, C 28%"}, {"frequency_cm-1": 135, "symmetry": "Bu (⊥ b)", "relative_intensity": 3, "raman_active": false, "kinetic_energy": "N 34%, S 27%, C 21%", "motion": "shifts SCN groups"}, {"frequency_cm-1": 140, "symmetry": "Bg", "relative_intensity": null, "raman_active": true, "kinetic_energy": "N 44%, C 27%, S 23%"}, {"frequency_cm-1": 153, "symmetry": "Bu (⊥ b)", "relative_intensity": 0, "raman_active": false, "kinetic_energy": "Cd 47%, C 25%, N 21%"}, {"frequency_cm-1": 165, "symmetry": "Au (∥ b)", "relative_intensity": 0, "raman_active": false, "kinetic_energy": "C 39%, N 21%, S 17%"}, {"frequency_cm-1": 166, "symmetry": "Bg", "relative_intensity": null, "raman_active": true, "kinetic_energy": "N 49%, S 26%, C 21%", "motion": "turns SCN groups"}, {"frequency_cm-1": 171, "symmetry": "Ag", "relative_intensity": null, "raman_active": true, "kinetic_energy": "S 43%, N 40%, C 17%", "motion": "turns SCN groups"}, {"frequency_cm-1": 190, "symmetry": "Bg", "relative_intensity": null, "raman_active": true, "kinetic_energy": "N 44%, C 43%", "motion": "turns C₄H₄N₂ groups"}, {"frequency_cm-1": 197, "symmetry": "Bu (⊥ b)", "relative_intensity": 0, "raman_active": false, "kinetic_energy": "S 65%"}, {"frequency_cm-1": 198, "symmetry": "Au (∥ b)", "relative_intensity": 0, "raman_active": false, "kinetic_energy": "S 50%, C 22%, N 20%"}, {"frequency_cm-1": 203, "symmetry": "Au (∥ b)", "relative_intensity": 0, "raman_active": false, "kinetic_energy": "N 33%, C 29%, Cd 23%"}, {"frequency_cm-1": 217, "symmetry": "Ag", "relative_intensity": null, "raman_active": true, "kinetic_energy": "N 46%, S 28%, C 26%", "motion": "shifts SCN groups"}, {"frequency_cm-1": 222, "symmetry": "Bg", "relative_intensity": null, "raman_active": true, "kinetic_energy": "N 40%, C 30%, S 28%"}, {"frequency_cm-1": 235, "symmetry": "Au (∥ b)", "relative_intensity": 1, "raman_active": false, "kinetic_energy": "N 45%, C 23%, Cd 20%"}, {"frequency_cm-1": 244, "symmetry": "Bu (⊥ b)", "relative_intensity": 4, "raman_active": false, "kinetic_energy": "N 41%, Cd 26%, C 21%"}, {"frequency_cm-1": 361, "symmetry": "Bu (⊥ b)", "relative_intensity": 0, "raman_active": false, "kinetic_energy": "C 55%, H 31%", "motion": "bends C₄H₄N₂ groups"}, {"frequency_cm-1": 363, "symmetry": "Ag", "relative_intensity": null, "raman_active": true, "kinetic_energy": "C 55%, H 31%", "motion": "bends C₄H₄N₂ groups"}, {"frequency_cm-1": 419, "symmetry": "Au (∥ b)", "relative_intensity": 0, "raman_active": false, "kinetic_energy": "N 60%, C 25%", "motion": "bends C₄H₄N₂ groups"}, {"frequency_cm-1": 423, "symmetry": "Bg", "relative_intensity": null, "raman_active": true, "kinetic_energy": "N 59%, C 26%", "motion": "bends C₄H₄N₂ groups"}, {"frequency_cm-1": 475, "symmetry": "Au (∥ b)", "relative_intensity": 0, "raman_active": false, "kinetic_energy": "C 70%, N 24%", "motion": "bends SCN groups"}, {"frequency_cm-1": 479, "symmetry": "Bu (⊥ b)", "relative_intensity": 0, "raman_active": false, "kinetic_energy": "C 74%, N 19%", "motion": "bends SCN groups"}, {"frequency_cm-1": 479, "symmetry": "Au (∥ b)", "relative_intensity": 0, "raman_active": false, "kinetic_energy": "C 74%, N 21%", "motion": "bends SCN groups"}, {"frequency_cm-1": 480, "symmetry": "Bu (⊥ b)", "relative_intensity": 0, "raman_active": false, "kinetic_energy": "C 69%, N 27%", "motion": "bends SCN groups"}, {"frequency_cm-1": 482, "symmetry": "Bg", "relative_intensity": null, "raman_active": true, "kinetic_energy": "C 74%, N 19%", "motion": "bends SCN groups"}, {"frequency_cm-1": 483, "symmetry": "Ag", "relative_intensity": null, "raman_active": true, "kinetic_energy": "C 75%, N 19%", "motion": "bends SCN groups"}, {"frequency_cm-1": 484, "symmetry": "Bg", "relative_intensity": null, "raman_active": true, "kinetic_energy": "C 72%, N 24%", "motion": "bends SCN groups"}, {"frequency_cm-1": 487, "symmetry": "Ag", "relative_intensity": null, "raman_active": true, "kinetic_energy": "C 70%, N 25%", "motion": "bends SCN groups"}, {"frequency_cm-1": 666, "symmetry": "Au (∥ b)", "relative_intensity": 2, "raman_active": false, "kinetic_energy": "N 50%, C 44%", "motion": "bends C₄H₄N₂ groups"}, {"frequency_cm-1": 667, "symmetry": "Bg", "relative_intensity": null, "raman_active": true, "kinetic_energy": "N 50%, C 45%", "motion": "bends C₄H₄N₂ groups"}, {"frequency_cm-1": 693, "symmetry": "Ag", "relative_intensity": null, "raman_active": true, "kinetic_energy": "C 70%, N 23%", "motion": "bends C₄H₄N₂ groups"}, {"frequency_cm-1": 694, "symmetry": "Bu (⊥ b)", "relative_intensity": 0, "raman_active": false, "kinetic_energy": "C 70%, N 23%", "motion": "bends C₄H₄N₂ groups"}, {"frequency_cm-1": 722, "symmetry": "Bu (⊥ b)", "relative_intensity": 5, "raman_active": false, "kinetic_energy": "H 50%, C 29%, N 21%", "motion": "bends C₄H₄N₂ groups"}, {"frequency_cm-1": 726, "symmetry": "Ag", "relative_intensity": null, "raman_active": true, "kinetic_energy": "H 48%, C 31%, N 22%", "motion": "bends C₄H₄N₂ groups"}, {"frequency_cm-1": 815, "symmetry": "Bg", "relative_intensity": null, "raman_active": true, "kinetic_energy": "S 40%, N 39%, C 20%", "motion": "stretches C–S"}, {"frequency_cm-1": 815, "symmetry": "Au (∥ b)", "relative_intensity": 0, "raman_active": false, "kinetic_energy": "S 40%, N 39%, C 21%", "motion": "stretches C–S"}, {"frequency_cm-1": 816, "symmetry": "Ag", "relative_intensity": null, "raman_active": true, "kinetic_energy": "S 39%, N 38%, C 21%", "motion": "stretches C–S"}, {"frequency_cm-1": 817, "symmetry": "Bu (⊥ b)", "relative_intensity": 0, "raman_active": false, "kinetic_energy": "S 40%, N 39%, C 21%", "motion": "stretches C–S"}, {"frequency_cm-1": 827, "symmetry": "Bu (⊥ b)", "relative_intensity": 0, "raman_active": false, "kinetic_energy": "H 58%, C 27%, N 15%", "motion": "bends C₄H₄N₂ groups"}, {"frequency_cm-1": 829, "symmetry": "Ag", "relative_intensity": null, "raman_active": true, "kinetic_energy": "H 57%, C 25%, N 16%", "motion": "bends C₄H₄N₂ groups"}, {"frequency_cm-1": 996, "symmetry": "Bu (⊥ b)", "relative_intensity": 0, "raman_active": false, "kinetic_energy": "H 72%, C 26%", "motion": "bends C₄H₄N₂ groups"}, {"frequency_cm-1": 997, "symmetry": "Ag", "relative_intensity": null, "raman_active": true, "kinetic_energy": "H 73%, C 26%", "motion": "bends C₄H₄N₂ groups"}, {"frequency_cm-1": 999, "symmetry": "Au (∥ b)", "relative_intensity": 0, "raman_active": false, "kinetic_energy": "H 72%, C 28%", "motion": "bends C₄H₄N₂ groups"}, {"frequency_cm-1": 1005, "symmetry": "Bg", "relative_intensity": null, "raman_active": true, "kinetic_energy": "H 72%, C 27%", "motion": "bends C₄H₄N₂ groups"}, {"frequency_cm-1": 1026, "symmetry": "Bu (⊥ b)", "relative_intensity": 0, "raman_active": false, "kinetic_energy": "H 65%, C 33%", "motion": "bends C₄H₄N₂ groups"}, {"frequency_cm-1": 1029, "symmetry": "Ag", "relative_intensity": null, "raman_active": true, "kinetic_energy": "H 64%, C 33%", "motion": "bends C₄H₄N₂ groups"}, {"frequency_cm-1": 1038, "symmetry": "Ag", "relative_intensity": null, "raman_active": true, "kinetic_energy": "N 64%, C 31%", "motion": "stretches Cd–N"}, {"frequency_cm-1": 1038, "symmetry": "Bu (⊥ b)", "relative_intensity": 1, "raman_active": false, "kinetic_energy": "N 64%, C 32%", "motion": "stretches Cd–N"}, {"frequency_cm-1": 1089, "symmetry": "Bu (⊥ b)", "relative_intensity": 0, "raman_active": false, "kinetic_energy": "C 75%, H 16%", "motion": "bends C₄H₄N₂ groups"}, {"frequency_cm-1": 1089, "symmetry": "Ag", "relative_intensity": null, "raman_active": true, "kinetic_energy": "C 74%, H 18%", "motion": "bends C₄H₄N₂ groups"}, {"frequency_cm-1": 1107, "symmetry": "Au (∥ b)", "relative_intensity": 1, "raman_active": false, "kinetic_energy": "H 60%, C 22%, N 18%", "motion": "bends C₄H₄N₂ groups"}, {"frequency_cm-1": 1108, "symmetry": "Bg", "relative_intensity": null, "raman_active": true, "kinetic_energy": "H 61%, C 22%, N 18%", "motion": "bends C₄H₄N₂ groups"}, {"frequency_cm-1": 1158, "symmetry": "Ag", "relative_intensity": null, "raman_active": true, "kinetic_energy": "C 54%, H 42%", "motion": "bends C₄H₄N₂ groups"}, {"frequency_cm-1": 1161, "symmetry": "Bu (⊥ b)", "relative_intensity": 0, "raman_active": false, "kinetic_energy": "C 53%, H 43%", "motion": "bends C₄H₄N₂ groups"}, {"frequency_cm-1": 1226, "symmetry": "Au (∥ b)", "relative_intensity": 2, "raman_active": false, "kinetic_energy": "H 66%, C 26%", "motion": "bends C₄H₄N₂ groups"}, {"frequency_cm-1": 1226, "symmetry": "Bg", "relative_intensity": null, "raman_active": true, "kinetic_energy": "H 66%, C 26%", "motion": "bends C₄H₄N₂ groups"}, {"frequency_cm-1": 1282, "symmetry": "Bg", "relative_intensity": null, "raman_active": true, "kinetic_energy": "C 56%, N 33%", "motion": "stretches C–N antisymmetrically"}, {"frequency_cm-1": 1283, "symmetry": "Au (∥ b)", "relative_intensity": 0, "raman_active": false, "kinetic_energy": "C 56%, N 34%", "motion": "stretches C–N antisymmetrically"}, {"frequency_cm-1": 1390, "symmetry": "Bg", "relative_intensity": null, "raman_active": true, "kinetic_energy": "H 86%", "motion": "bends C₄H₄N₂ groups"}, {"frequency_cm-1": 1392, "symmetry": "Au (∥ b)", "relative_intensity": 0, "raman_active": false, "kinetic_energy": "H 86%", "motion": "bends C₄H₄N₂ groups"}, {"frequency_cm-1": 1430, "symmetry": "Ag", "relative_intensity": null, "raman_active": true, "kinetic_energy": "N 47%, H 36%, C 17%"}, {"frequency_cm-1": 1432, "symmetry": "Bu (⊥ b)", "relative_intensity": 7, "raman_active": false, "kinetic_energy": "N 47%, H 36%, C 17%", "motion": "stretches C–N"}, {"frequency_cm-1": 1498, "symmetry": "Au (∥ b)", "relative_intensity": 2, "raman_active": false, "kinetic_energy": "H 49%, C 43%"}, {"frequency_cm-1": 1500, "symmetry": "Bg", "relative_intensity": null, "raman_active": true, "kinetic_energy": "H 50%, C 42%"}, {"frequency_cm-1": 1597, "symmetry": "Ag", "relative_intensity": null, "raman_active": true, "kinetic_energy": "C 65%, N 19%, H 16%", "motion": "stretches C–N"}, {"frequency_cm-1": 1598, "symmetry": "Bu (⊥ b)", "relative_intensity": 4, "raman_active": false, "kinetic_energy": "C 65%, N 19%, H 16%", "motion": "stretches C–N"}, {"frequency_cm-1": 1620, "symmetry": "Au (∥ b)", "relative_intensity": 11, "raman_active": false, "kinetic_energy": "C 74%"}, {"frequency_cm-1": 1626, "symmetry": "Bg", "relative_intensity": null, "raman_active": true, "kinetic_energy": "C 75%"}, {"frequency_cm-1": 2106, "symmetry": "Bg", "relative_intensity": null, "raman_active": true, "kinetic_energy": "C 60%, N 39%", "motion": "stretches C–N"}, {"frequency_cm-1": 2107, "symmetry": "Au (∥ b)", "relative_intensity": 0, "raman_active": false, "kinetic_energy": "C 60%, N 39%", "motion": "stretches C–N"}, {"frequency_cm-1": 2113, "symmetry": "Ag", "relative_intensity": null, "raman_active": true, "kinetic_energy": "C 61%, N 39%", "motion": "stretches C–N"}, {"frequency_cm-1": 2114, "symmetry": "Bu (⊥ b)", "relative_intensity": 100, "raman_active": false, "kinetic_energy": "C 60%, N 39%", "motion": "stretches C–N"}, {"frequency_cm-1": 3175, "symmetry": "Ag", "relative_intensity": null, "raman_active": true, "kinetic_energy": "H 92%", "motion": "stretches C–H"}, {"frequency_cm-1": 3176, "symmetry": "Bu (⊥ b)", "relative_intensity": 0, "raman_active": false, "kinetic_energy": "H 92%", "motion": "stretches C–H"}, {"frequency_cm-1": 3178, "symmetry": "Ag", "relative_intensity": null, "raman_active": true, "kinetic_energy": "H 91%", "motion": "stretches C–H"}, {"frequency_cm-1": 3178, "symmetry": "Bu (⊥ b)", "relative_intensity": 2, "raman_active": false, "kinetic_energy": "H 91%", "motion": "stretches C–H"}, {"frequency_cm-1": 3183, "symmetry": "Bg", "relative_intensity": null, "raman_active": true, "kinetic_energy": "H 92%", "motion": "stretches C–H"}, {"frequency_cm-1": 3185, "symmetry": "Au (∥ b)", "relative_intensity": 0, "raman_active": false, "kinetic_energy": "H 92%", "motion": "stretches C–H"}, {"frequency_cm-1": 3191, "symmetry": "Ag", "relative_intensity": null, "raman_active": true, "kinetic_energy": "H 91%", "motion": "stretches C–H"}, {"frequency_cm-1": 3192, "symmetry": "Bu (⊥ b)", "relative_intensity": 0, "raman_active": false, "kinetic_energy": "H 91%", "motion": "stretches C–H"}]}, "ground_state": {"method": "r²SCAN+rVV10", "program": "dft", "energy_above_hull_meV_per_atom": 255, "magnetic_order": "none"}, "notes_on_the_results": {"notes": ["The Born charges, as means over directions and each element's atoms, are 2.63 for Cd, 0.48 for C, −1.10 for N, 0.14 for H and −0.85 for S. A line's dipole needn't follow from the mean Born charges, since their principal values run from 2.17 to 3.25 for Cd, from −1.04 to 2.82 for C, from −2.76 to −0.51 for N and from −1.62 to −0.28 for S.", "The lowest vibration at Γ, at 14 cm⁻¹, is too near zero to tell whether the crystal would distort.", "The remaining notes are on the crystal's structure and ground state.", "Its volume ends 5% smaller than in the measured structure from which it began. The calculation leaves out thermal and zero-point expansion."]}, "run_times": {"this_property": ["r²SCAN+rVV10 finite-difference Γ-point phonons with their ground state (34 atoms, 40 k-points): 9.7 min on 16 vCPUs (Intel Xeon).", "r²SCAN DFPT permittivity and Born charges with their ground state (34 atoms, 40 k-points, further k-points of its own for the field's response): 26 s on 16 vCPUs (AMD EPYC).", "Together these used 2.7 vCPU-hours."]}}